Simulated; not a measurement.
{"formula": "LaYNiRh", "space_group": "Amm2", "property": "optical response and colour of a metal", "method": {"name": "r²SCAN", "program": "dft", "known_error": "In our tests on 21 metals, its reflectance near 633 nm missed the measured one by 4 percentage points in the median, but by 19 to 28 in copper, TiN and AuAl₂, and in an earlier test by 38 in VN."}, "notes": ["The spectrum is that of independent particles, without local fields or spin–orbit coupling. The free electrons' damping isn't calculated, but taken as 0.1 eV. The transitions between bands are smeared by 0.1 eV, and their lifetimes, which would smooth peaks and dips, are left out.", "A reflectance is a flat surface's at normal incidence, and the colour is that of its mirror reflection in daylight. They and ε are means over polarisations. The film is free-standing and has that mean ε, and the sunlight is AM1.5G. The sphere is far smaller than the wavelength, and a value for a range is a mean over photon energy.", "r²SCAN misplaces the f levels of La, so the transitions from or to them are unreliable.", "The lowest plasmon is taken as the first energy at which ε₁ rises through zero with an ε₂ under 2, or under 5 if that zero is sharp. The strongest peak of energy loss can lie far higher. Over 8 eV ε₁ often grazes zero, so the plasmon can be many eV wide, and another zero could have counted. Its energy hasn't been tested against measurement."], "values": {"unscreened_plasma_energy_of_free_electrons_eV": 4.0, "least_unscreened_plasma_energy_over_polarisations_eV": 3.64, "polarisation_of_plasmon_and_onset": "along a", "lowest_plasmon_eV": 10.07, "interband_onset_eV": null, "reflectance_percent": {"450 nm": 55, "550 nm": 57, "633 nm": 58, "650 nm": 58}, "permittivity_at_633_nm": {"ε1": -1.8, "ε2": 24}, "interband_ε2": {"0.5 eV": 37, "0.75 eV": 31, "1 eV": 35, "1.25 eV": 27, "1.5 eV": 28, "2 eV": 23, "3 eV": 14, "5 eV": 6.8}, "plasmonic_quality_−ε1/ε2_at_633_nm": 0.07, "colour_CIELAB": {"L*": 80, "a*": -1, "b*": 2, "C*": 2}, "sunlight_absorbed_by_an_opaque_piece_percent": 42, "daylight_through_a_10_nm_film_percent": 20, "width_of_hyperbolic_range_eV": 0.0, "absorption_of_a_small_sphere_in_water_um2_per_um3": {"400 to 700 nm": 14, "700 to 1350 nm": 4.5}, "mean_interband_ε2_from_800_to_2500_nm": 30}, "structure": {"cell": {"a": 4.186, "b": 3.876, "c": 10.769}, "sites": [["La", "2a", 0, 0, 0], ["Y", "2b", 0.5, 0, 0.2783], ["Ni", "2b", 0.5, 0, 0.5667], ["Rh", "2a", 0, 0, 0.7264]], "relaxed_in": "r²SCAN", "starting_structure": "a calculated one from the Alexandria database"}, "ground_state": {"method": "r²SCAN", "program": "dft", "energy_above_hull_meV_per_atom": 41, "magnetic_order": "none"}, "notes_on_the_results": {"notes": ["The free electrons' plasma energy is 4.00 eV (4.2 along a, 4.1 along b and 3.6 along c). The plasmon is given for light polarised along a, where the crystal conducts best. That polarisation's ε₁ first rises through zero at 0.74 eV, but with an ε₂ of 44 that is too damped to count as a plasmon. The lowest zero that is sharp, or has little loss, is the plasmon at 10.07 eV.", "For light polarised along a, the ε₂ of the transitions between bands is already over 1 at 0.3 eV, the lowest energy that is looked at, so no onset is given. A clear window, in which it stays under 1 just above the plasmon, is looked for only where the plasmon lies under 5 eV.", "At 633 nm, by axis, ε is −6.8 + 26i along a, −0.92 + 24i along b and 2.5 + 22i along c. Depending on the polarisation, it reflects 63% along a, 57% along b and 53% along c, a contrast of 10 points.", "The absorption of a small sphere of it in water has no strong, clear peak between 0.5 and 5 eV, but rises to 79 μm² per μm³ by 5 eV. The sphere's plasmon needs ε₁ near −3.5 and a small ε₂.", "From 0.93 eV to 1.70 eV, ε₁ is negative for one polarisation and positive for another, and that is the widest of several such stretches. But to count as hyperbolic it has to be larger in size than ε₂ in both, and no such range is 0.05 eV wide. Within that stretch it comes nearest at 1.32 eV, where ε is −6.1 + 33i along a, 7.4 + 25i along b and 12 + 24i along c."]}, "run_times": {"this_property": ["r²SCAN single point with independent-particle optics (4 atoms, 672 k-points, 336-point k-mesh for the optics, 83 bands, k·p interpolation between the k-points): 71 s on 4 vCPUs (AMD EPYC)."]}}